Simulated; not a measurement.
{"formula": "ThIr2Zn2", "space_group": "P4/mmm", "property": "relaxed structure and formation energy", "method": {"name": "r²SCAN", "program": "our DFT code", "known_error": "On alloys and other crystals with few anions or none in our tests, it missed measured formation enthalpies by 0.05 eV per atom and volumes by 1.5% on average. Its competing phases and elements may have used any of our builds. Put on one zero, their energies agreed within 0.13 meV per atom in nine of ten, but about one magnetic run in fifty ended in another state."}, "notes": ["A learned potential took the relaxation's first steps, and DFT finished it. No distortion of lower symmetry was looked for, except any that an order of spins or orbitals brings, so the crystal may be unstable against one.", "The values with spin–orbit coupling rest on a further run, with no atom moved. All the others leave it out. In our tests on ThN and ThTe, the coupling raised the formation energy by 0.01 eV per atom in our DFT code, but by 0.06 and 0.03 in VASP.", "The hull is built from a list of measured and predicted phases of these elements, in the same method. Most of those were relaxed by a learned potential and then loosely by DFT, which in a few left the potential's cell as it was.", "In our tests the cohesive energies of 22 transition metals missed by 0.4 eV per atom on average, and a compound carries its elements' errors in proportion.", "In our tests the cohesive energies of Th to Cm missed by up to 1 eV per atom.", "The states at the Fermi level are averaged over about 0.1 eV.", "The formation energy is relative to fcc Th, fcc Ir and hcp Zn.", "Our list of phases has no other structure of this formula, so none was compared.", "Thorium has no stable isotope, so this crystal is radioactive."], "values": {"formation_energy_eV_per_atom": -0.649, "energy_above_hull_meV_per_atom": 0, "cohesive_energy_eV_per_atom": 5.28, "band_gap_eV": 0.0, "states_at_fermi_level_per_eV_per_atom": 0.38, "unenhanced_sommerfeld_coefficient_mJ_per_K2_per_mol_of_atoms": 0.9, "density_g_per_cm3": 13.45, "volume_Å3_per_atom": 18.45, "magnetic_order": "none", "formation_energy_with_spin_orbit_eV_per_atom": -0.649, "band_gap_with_spin_orbit_eV": 0.0, "states_at_fermi_level_with_spin_orbit_per_eV_per_atom": 0.38, "dimensions_of_bonding": 3, "is_polar": false, "nearest_neighbours_Å": {"Ir–Zn": 2.56, "Th–Ir": 3.1}, "neighbours": {"Th": "8 Ir at 3.10 Å, 8 Zn at 3.54 Å and 4 Th at 3.97 Å", "Ir": "4 Zn at 2.56 Å, 1 Ir at 2.62 Å and 4 Th at 3.10 Å", "Zn": "4 Ir at 2.56 Å, 4 Zn at 2.81 Å and 4 Th at 3.54 Å"}, "lowest_mixture_of_other_formulas": [{"formula": "ThIr2Zn4", "space_group": "P4_2/mnm", "share_of_atoms": 0.538, "formation_energy_eV_per_atom": -0.541, "structure_is_from": "Alexandria"}, {"formula": "Th3Ir7Zn2", "space_group": "R-3m", "share_of_atoms": 0.369, "formation_energy_eV_per_atom": -0.751, "structure_is_from": "Alexandria"}, {"formula": "ThIrZn", "space_group": "Pnma", "share_of_atoms": 0.092, "formation_energy_eV_per_atom": -0.815, "structure_is_by_analogy": true}], "energy_above_that_mixture_meV_per_atom": -5}, "structure": {"cell": {"a": 3.971, "c": 5.85}, "sites": [["Th", "1a", 0, 0, 0], ["Ir", "2h", 0.5, 0.5, 0.2242], ["Zn", "2e", 0, 0.5, 0.5]], "relaxed_in": "r²SCAN", "before_relaxation": {"source": "a calculated one from the Alexandria database", "space_group": "P4/mmm", "cell": {"a": 3.99, "c": 5.918}, "sites": [["Th", "1a", 0, 0, 0], ["Ir", "2h", 0.5, 0.5, 0.2213], ["Zn", "2e", 0, 0.5, 0.5]]}}, "notes_on_the_results": {"notes": ["The relaxed crystal is itself among the listed phases, one from Alexandria.", "No lower state came from starting with parallel spins."]}, "run_times": {"relaxation_and_ground_state": ["The learned potential PET-MAD, first guess at the structure, which DFT may not use (5 atoms): 14 s on 4 vCPUs (AMD EPYC).", "Our DFT code, r²SCAN single point, 5 runs (5 atoms): from 8 s (384 k-points, light settings) to 11 s (384 k-points, spin-polarised, light settings) on 4 vCPUs (Intel Xeon), summing to 50 s.", "Our DFT code, r²SCAN relaxation (5 atoms, 392 k-points, 5 steps): 13 s on 4 vCPUs (Intel Xeon).", "Our DFT code, r²SCAN single point with band energies (5 atoms, 490 k-points, bands at 233 k-points): 13 s on 4 vCPUs (Intel Xeon).", "Our DFT code, r²SCAN single point with density of states (5 atoms, 216 k-points, 1,728-point k-mesh for the density of states): 10 s on 4 vCPUs (Intel Xeon).", "Our DFT code, r²SCAN+SOC single point with density of states (5 atoms, 216 k-points, 1,728-point k-mesh for the density of states): 9 s on 16 vCPUs (Intel Xeon).", "Together these used 9.1 vCPU-minutes."]}}